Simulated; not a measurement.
{"formula": "Ca2Nb2O7", "space_group": "Fd-3m", "property": "Seebeck coefficient against doping and temperature", "of": {"carriers": "holes"}, "method": {"name": "Boltzmann equation at a constant relaxation time, on r²SCAN's bands with spin–orbit coupling", "program": "The DFT code and BoltzTraP2 26.3.1"}, "notes": ["BoltzTraP2 interpolated the bands from 27 k-points that symmetry leaves distinct, and misses further points near the edges by about 2 meV.", "Each mass is that of one parabolic band with as many holes and the same conductivity or Seebeck coefficient.", "While one sign of carrier conducts, the coefficient depends on how the relaxation time changes with energy, and not on its length. The second set of values has scattering in proportion to the density of states, which in doped crystals missed measurements by more, nearly always falling short, and sometimes had the wrong sign.", "Doping only moves the Fermi level in the static crystal's bands, which is crude at 10²¹ per cm³. Phonon drag and polarons are left out, and whether the crystal can be so doped or so heated isn't calculated.", "The remaining notes are on the crystal's structure and ground state.", "A real form can lie above another if it is made at high pressure or temperature. DFT can also misrank two forms, as r²SCAN puts rutile above anatase, and hcp Co above bcc.", "The gap in r²SCAN is typically 20 to 30% too narrow, by our tests."], "caution": "Some of these results are doubtful; see the notes after them.", "structure": {"origin_choice": 2, "cell": {"a": 10.435}, "sites": [["Ca", "16c", 0, 0, 0], ["Nb", "16d", 0.5, 0.5, 0.5], ["O", "8a", 0.125, 0.125, 0.125], ["O", "48f", 0.4325, 0.125, 0.125]], "relaxed_in": "r²SCAN", "starting_structure": "a calculated one from the Materials Project"}, "values": {"net_doping_per_cm3": [1e+18, 1e+19, 1e+20, 1e+21], "seebeck_coefficient_microvolt_per_K": {"300 K": [693, 495, 301, 130], "600 K": [780, 582, 384, 192], "900 K": [817, 619, 420, 223]}, "seebeck_coefficient_with_scattering_by_density_of_states_microvolt_per_K": {"300 K": [614, 416, 226, 69], "600 K": [723, 525, 329, 148], "900 K": [797, 599, 402, 216]}, "conductivity_over_relaxation_time_1e18_per_ohm_m_s": {"300 K": [0.0098, 0.098, 0.97, 8.6], "600 K": [0.0071, 0.071, 0.71, 6.4], "900 K": [0.0053, 0.053, 0.53, 4.9]}, "fermi_level_below_the_valence_band_top_eV": {"300 K": [-0.14, -0.08, -0.02, 0.06], "600 K": [-0.35, -0.23, -0.11, 0.02], "900 K": [-0.58, -0.4, -0.22, -0.04]}, "conductivity_mass_in_electron_masses": {"300 K": [2.9, 2.9, 2.9, 3.3], "600 K": [4.0, 4.0, 4.0, 4.4], "900 K": [5.3, 5.3, 5.3, 5.7]}, "seebeck_mass_in_electron_masses": {"300 K": [4.7, 4.7, 4.8, 5.0], "600 K": [4.6, 4.6, 4.6, 4.5], "900 K": [4.1, 4.1, 4.1, 3.9]}, "highest_power_factor_over_relaxation_time_1e10_W_per_m_K2_s": {"300 K": 15, "600 K": 24, "900 K": 25}, "doping_at_that_power_factor_per_cm3": {"300 K": 8e+20, "600 K": 1e+21, "900 K": 1e+21}, "seebeck_coefficient_at_that_power_factor_microvolt_per_K": {"300 K": 147, "600 K": 192, "900 K": 223}, "gap_of_these_bands_eV": 1.97}, "ground_state": {"method": "r²SCAN", "program": "dft", "energy_above_hull_meV_per_atom": 40, "magnetic_order": "none"}, "notes_on_the_results": {"notes": ["The bands have a gap of 1.97 eV, against a gap of 1.98 eV without spin–orbit coupling.", "Within 0.3 eV of their top, the valence bands have maxima at Γ (one valley, shared by 2 bands) and at Γ (one valley, 0.02 eV lower).", "The highest power factor is sought among the dopings of 10¹⁷ to 10²¹ per cm³ that give the coefficient the carriers' own sign, and leave the Fermi level within 0.5 eV of the gap. At 600 and 900 K it is still rising at one of those limits.", "The remaining notes are on the crystal's structure and ground state.", "The crystal lies 40 meV per atom above another structure of this formula, in space group Pna2_1."], "on_the_method": {"known_error": "In our only tests with gaps over 1 eV in r²SCAN, on three oxides and TiCoSb, whose gaps reach 2.2 eV, it fell short of all 14 measured coefficients, typically by a third."}}, "run_times": {"this_property": ["r²SCAN+SOC single point with band energies, 3 runs (22 atoms, 3×3×3 k-mesh): from 8 s (bands at 7 k-points) to 25 s (bands at 34 k-points) on 16 vCPUs (AMD EPYC), summing to 46 s.", "BoltzTraP2, band interpolation and Boltzmann transport (22 atoms, 14 bands, 27 irreducible k-points): 5 s on 4 vCPUs (AMD EPYC).", "BoltzTraP2, band interpolation and search for valleys (22 atoms, 14 bands, 27 irreducible k-points): 3 s on 4 vCPUs (AMD EPYC).", "Together these used 13 vCPU-minutes."]}}